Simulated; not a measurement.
{"formula": "Sc4SnSbN", "space_group": "Cmcm", "property": "Mössbauer parameters", "of": {"nucleus": "121Sb"}, "method": {"name": "r²SCAN", "program": "dft", "known_error": "In our tests its isomer shifts missed 16 measured ones by 0.5 mm/s on average, and its quadrupole couplings missed 83 measured ones of various elements, three of them Sb's, by 10% in the median."}, "notes": ["The parameters are for atoms at rest. Velocities are for the γ ray of 37.13 keV. The coupling is eQVzz, for the ground level's tabulated quadrupole moment Q of −543 mb (Stone, IAEA, INDC(NDS)-0833, 2021).", "The hyperfine field rests on the calculated magnetic order, leaves out its orbital and dipolar parts, and isn't given as a value. At Sb in Pd₂MnSb it was 15% too large (Phys. Rev. C 13, OSTI 7362589).", "The isomer shift is against InSb, from the density at the nucleus by a straight line that is fitted to the measured shifts of 16 sites. In our tests that line put InSb itself at +0.47 mm/s, and not at zero. How well it ranks similar crystals hasn't been tested.", "Spin–orbit coupling is left out, which can move the gradients at and beside Sn and Sb. In our tests it moved some heavy elements' by next to nothing, and Bi's in Bi₂Se₃ by over half.", "The gradients are those of the magnetic state, whose order, uneven filling of the orbitals or slight distortion can give a site a gradient or an asymmetry that the structure's symmetry forbids."], "caution": "The crystal's structure or ground state is in some doubt; see the notes after the results.", "structure": {"cell": {"a": 6.152, "b": 15, "c": 6.153}, "sites": [["Sc", "4c", 0, 0.0939, 0.25], ["Sc", "4c", 0, 0.4065, 0.25], ["Sc", "8d", 0.25, 0.25, 0], ["Sn", "4c", 0, 0.6048, 0.25], ["Sb", "4c", 0, 0.8946, 0.25], ["N", "4c", 0, 0.2498, 0.25]], "relaxed_in": "r²SCAN", "starting_structure": "a calculated one from the Alexandria database"}, "values": {"sites": {"Sb": {"isomer_shift_mm_per_s": 1.78, "quadrupole_coupling_mm_per_s": 1.51, "Vzz_1e21_V_per_m2": -3.43, "asymmetry": 0.06, "Vzz_axis": "along b (towards a neighbouring Sc)", "contact_hyperfine_field_T": null}}}, "ground_state": {"method": "r²SCAN", "program": "dft", "energy_above_hull_meV_per_atom": 33, "magnetic_order": "ferromagnetic"}, "notes_on_the_results": {"notes": ["At Sb the calculation gives a contact hyperfine field of −12.7 T, counted as positive along the crystal's net spin moment.", "By Löwdin's projections, Sb's valence shell holds 1.57 s and 4.07 p electrons, of which the p orbital along the axis of Vzz holds 1.38 electrons, and the two across it 1.34 each on average. These counts move charge from anions to cations, so they compare only between sites with like neighbours, and to about 0.03 electron. In our tests an imbalance of under 0.2 electron followed the gradient poorly. In a few test crystals an s electron was worth about −19 mm/s of shift, and a p electron +1.", "The remaining notes are on the crystal's structure and ground state.", "DFT often gives a metal weak moments that the real one lacks, so this one's may not be real."]}, "run_times": {"this_property": ["r²SCAN single point with electric field gradients, 2 runs (14 atoms, spin-polarised): 48 s (320 k-points) and 86 s (756 k-points) on 16 vCPUs (AMD EPYC).", "r²SCAN single point (14 atoms, 320 k-points, spin-polarised): 48 s on 16 vCPUs (AMD EPYC).", "Together these used 49 vCPU-minutes."]}}